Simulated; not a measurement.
{"formula": "K3Ta2S11", "space_group": "C2/c", "property": "orbital make-up of the electronic states", "method": {"name": "r²SCAN+rVV10, with Löwdin's projections of the states", "program": "our DFT code", "known_error": "In our tests on 61 crystals, our DFT code and VASP agreed within 0.05 eV on a centre and 1 point on a share nine times in ten, but another choice of orbitals often changes a share by 10 to 60% of itself, and typically moves a centre by 0.1 eV, or by 0.3 for an early metal's d and 0.7 for a metal's p."}, "notes": ["Our DFT code projects the states on free atoms' orbitals, made orthogonal by Löwdin's method, and our own script averages over energy, so counts and shares are approximate.", "A shell's centre is the mean energy of the middle 80% of its filled states, over all its element's atoms, and its marks are the means around their 10% and 90% points. Its count includes its share of the bonds, so a formally empty shell has one too.", "Energies are from the valence-band top, and states are counted down to −17 eV. A shell may have gaps between its marks, so its centre is a mean and needn't be a level. Weight in a distant band can pull a mark far out, and the centre too.", "The shares of the highest filled and the lowest empty state are means over any states that are degenerate with them. Those within 0.3 eV can differ, since a flatter band nearby can outweigh that state.", "The rest of the states lies in shells that aren't named, such as most elements' outer s, or in no orbital, as between the atoms. Most metals' empty p shells aren't projected on, so their neighbours' counts and shares take in part of that weight.", "These states are calculated without spin–orbit coupling, which would split Ta 5d.", "The remaining notes are on the crystal's structure and ground state.", "The gap in r²SCAN+rVV10 is typically 20 to 30% too narrow, by our tests."], "values": {"filled_shells": {"K 3p": {"electrons_per_atom": 6.0, "centre_eV": -13.35, "lower_mark_eV": -13.5, "upper_mark_eV": -13.1}, "Ta 5d": {"electrons_per_atom": 3.7, "centre_eV": null, "lower_mark_eV": null, "upper_mark_eV": -1.6}, "S 3p": {"electrons_per_atom": 4.4, "centre_eV": -3.0, "lower_mark_eV": -6.2, "upper_mark_eV": -0.7}}, "shares_within_0.3_eV_of_the_valence_band_top_percent": {"S 3p": 95, "Ta 5d": 2, "the rest": 3}, "shares_within_0.3_eV_of_the_conduction_band_bottom_percent": {"S 3p": 54, "Ta 5d": 31, "the rest": 15}, "shares_of_the_highest_filled_state_percent": {"S 3p": 96, "Ta 5d": 1, "the rest": 3}, "shares_of_the_lowest_empty_state_percent": {"S 3p": 50, "Ta 5d": 34, "the rest": 16}}, "structure": {"cell": {"a": 35.525, "b": 7.815, "c": 12.102, "beta": 100.4}, "sites": [["K", "8f", 0.0326, 0.1757, 0.094], ["K", "8f", 0.1174, 0.2751, 0.8296], ["K", "8f", 0.2092, 0.3466, 0.2569], ["Ta", "8f", 0.0824, 0.2021, 0.4272], ["Ta", "8f", 0.1775, 0.2151, 0.5812], ["S", "8f", 0.038, 0.4413, 0.4282], ["S", "8f", 0.0452, 0.0155, 0.8519], ["S", "8f", 0.0498, 0.3039, 0.5785], ["S", "8f", 0.1054, 0.3282, 0.269], ["S", "8f", 0.1188, 0.044, 0.5969], ["S", "8f", 0.132, 0.4527, 0.5517], ["S", "8f", 0.1405, 0.1387, 0.3543], ["S", "8f", 0.1641, 0.0952, 0.0547], ["S", "8f", 0.1838, 0.4933, 0.497], ["S", "8f", 0.2031, 0.2386, 0.7625], ["S", "8f", 0.2343, 0.1361, 0.5017]], "relaxed_in": "r²SCAN+rVV10", "starting_structure": "a measured one from the Crystallography Open Database"}, "ground_state": {"method": "r²SCAN+rVV10", "program": "our DFT code", "energy_above_hull_meV_per_atom": 1, "magnetic_order": "none"}, "notes_on_the_results": {"notes": ["Part of Ta 5d lies far down, among the s bands, which pull its lower mark down to −10.8 eV, and can pull its centre too, which comes out at −3.72 eV, so neither is given as a value.", "The highest energy at which K 3p holds most of the states is −13.03 eV, and the next band begins 0.95 eV above that."]}, "run_times": {"this_property": ["Our DFT code, r²SCAN+rVV10 single point with density of states (64 atoms, 48 k-points, 320-point k-mesh for the density of states): 8.6 min on 16 vCPUs (AMD EPYC)."]}}